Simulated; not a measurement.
{"material": "amorphous Si₅₅Ge₁₉Nb₁₅Ga₁₁ oxide", "family": "optical oxide films and glasses", "design": {"base": "Si", "second": "Ge", "second_percent": 19, "third": "Nb", "third_percent": 15, "fourth": "Ga", "fourth_percent": 11}, "nominal_atomic_percent": {"Ga": 3.64, "Ge": 6.29, "Nb": 4.97, "O": 66.89, "Si": 18.21}, "method": "One cell of this glass, which learned potentials quenched from the melt and DFT then relaxed. One cell's values scatter about the glass's. Springs kept the hot anions from pairing. So fast a quench leaves more disorder than a real glass has, and the composition may really crystallise or unmix. VASP then calculated the cells in r²SCAN+rVV10 at one k-point, without spin. A cell counts as relaxed if no force is over 0.15 eV/Å. A learned potential proposes how the ions follow a strain or a field, and directions in which it slides are pinned. That can leave one cell's modulus a fifth too high. The moduli are Voigt's averages, an upper bound. Neighbours are counted within 1.32 times the cation's usual distance to its three nearest anions, and their means are over the cations. The mean bond length averages each kind of bond's median. The formation energy is from the elements' crystals and molecules, whose runs had their own cutoff and k-meshes, with no correction. The electrons' responses are plain r²SCAN's. The spectrum is of independent electrons on a finer mesh, with the empty bands raised by HSE06's shift. Tauc's line is fitted where α is 30,000 to 200,000 per cm, and no gap is given where it ends well below the cells' lowest transitions. The index is at 633 nm, from ε∞ in a finite field, with that spectrum's dispersion.", "check_against_measurements": {"summary": "Against measurements on dense films and bulk glasses of oxides and oxynitrides, this method's mean error, and its root-mean-square error in a change, were: density 1% low and 5% (45 cases); Young's modulus 18% low and 21% (29 cases); index 1% high and 3% (34 cases); dielectric constant κ 3% low and 37% (76 cases); Tauc gap 13% low and 23% (31 cases, and 1 with no value). Over amorphous materials of all sorts, they were 1% high and 2% for 50 bond lengths, and 1% high and 13% for 53 coordination numbers. No formation energy or thermal conductivity was compared.", "properties": {"density": {"bar": "met", "least_change_taken_as_resolved": "12%"}, "Young's modulus": {"bar": "missed, with an error in a change of 21% (23% among films), against a bar of 11% and 64% for predicting no change", "least_change_taken_as_resolved": "26%"}, "refractive index": {"bar": "missed, with an error in a change of 4.1% among films, against a bar of 3.5% and 19% for predicting no change", "least_change_taken_as_resolved": "7%"}, "dielectric constant κ": {"bar": "missed, with an error in a change of 37% (45% among films), against a bar of 15% and 90% for predicting no change", "least_change_taken_as_resolved": "57%"}, "Tauc gap": {"bar": "missed, with an error in a change of 23%, against a bar of 9% and 39% for predicting no change", "least_change_taken_as_resolved": "26%"}, "mean bond length": {"bar": "missed, with an error in a change of 2.7% among films, against a bar of 2% and 22% for predicting no change", "least_change_taken_as_resolved": "4%"}, "mean coordination number": {"bar": "missed, with an error in a change of 13% (15% among films), against a bar of 10% and 69% for predicting no change", "least_change_taken_as_resolved": "17%"}}}, "atoms_in_the_cell": {"Ga": 3, "Ge": 6, "Nb": 5, "O": 65, "Si": 18}, "density_g_per_cm3": 3.069, "youngs_modulus_gpa": 57.258, "mean_coordination": 4.156, "mean_bond_length_angstrom": 1.721, "formation_energy_ev_per_atom": -2.611, "static_dielectric_constant": 5.778, "refractive_index": 1.618, "tauc_gap_ev": 5.078, "bulk_modulus_gpa": 32.655, "shear_modulus_gpa": 23.704, "electronic_dielectric_constant": 2.564, "hse06_gap_between_levels_at_gamma_ev": 4.908, "failures": [], "structure_from_the_learned_potential": {"cubic_cell_side_angstrom": 11.345, "positions_angstrom": {"Ga": [[1.769, 8.186, 0.193], [6.587, 8.141, 2.843], [4.402, 9.986, 7.998]], "Ge": [[5.49, 0.783, 9.37], [9.498, 7.066, 10.036], [3.932, 3.956, 6.121], [10.042, 3.135, 8.637], [8.057, 1.651, 3.356], [10.963, 7.217, 3.528]], "Nb": [[6.634, 9.374, 5.642], [5.665, 1.277, 5.899], [0.407, 5.057, 10.644], [4.262, 6.808, 0.555], [8.471, 0.932, 10.435]], "O": [[7.385, 4.838, 0.576], [9.577, 9.686, 2.122], [4.436, 2.115, 9.834], [8.624, 3.533, 7.712], [0.988, 4.165, 0.856], [5.167, 5.077, 5.586], [0.739, 10.997, 7.828], [0.717, 9.556, 11.219], [2.609, 0.522, 3.294], [9.975, 6.549, 6.587], [5.53, 6.147, 10.665], [7.987, 8.191, 6.275], [2.893, 2.519, 1.529], [3.317, 9.374, 3.616], [9.551, 0.737, 3.399], [6.674, 4.165, 9.392], [9.386, 2.609, 10.177], [10.573, 7.254, 1.824], [5.174, 7.716, 1.785], [2.394, 0.129, 0.577], [1.176, 6.335, 6.798], [6.115, 2.895, 7.023], [10.765, 7.308, 8.851], [5.915, 2.888, 1.462], [2.723, 9.361, 7.913], [2.1, 1.808, 8.604], [4.194, 2.406, 5.376], [4.597, 11.255, 4.97], [9.088, 0.559, 0.806], [11.303, 4.318, 8.936], [6.49, 0.855, 11.118], [6.709, 9.665, 3.8], [6.108, 7.239, 4.388], [5.177, 8.968, 6.699], [3.629, 3.86, 7.871], [9.389, 7.45, 4.228], [5.197, 10.427, 9.593], [7.934, 6.414, 9.663], [3.526, 5.073, 1.081], [6.406, 4.942, 3.141], [2.419, 7.568, 1.858], [9.448, 8.418, 11.101], [2.558, 3.755, 10.349], [0.781, 8.526, 3.681], [8.979, 10.976, 9.462], [8.293, 3.199, 2.53], [4.618, 0.559, 1.609], [0.354, 8.728, 6.774], [10.879, 1.806, 7.949], [2.683, 6.977, 4.543], [0.397, 0.678, 10.27], [2.06, 10.536, 5.599], [7.093, 1.916, 4.765], [2.422, 4.506, 5.43], [6.99, 11.07, 6.233], [1.344, 6.581, 10.662], [10.069, 5.667, 11.008], [0.094, 0.155, 1.581], [0.376, 5.814, 4.267], [7.794, 5.613, 5.387], [7.1, 1.61, 8.918], [4.854, 0.568, 7.608], [7.91, 7.662, 1.74], [7.041, 0.661, 2.342], [3.477, 8.077, 10.851]], "Si": [[6.93, 5.372, 10.442], [2.346, 8.106, 3.412], [3.136, 10.791, 4.407], [11.255, 7.253, 7.28], [1.514, 9.87, 6.996], [6.0, 1.267, 1.293], [9.914, 11.256, 2.036], [3.075, 0.931, 1.8], [0.869, 11.119, 0.202], [1.676, 5.916, 5.287], [2.597, 3.828, 0.682], [7.123, 3.136, 8.229], [9.337, 8.262, 1.385], [0.714, 0.973, 8.689], [7.004, 4.017, 1.939], [3.209, 2.875, 9.084], [8.745, 6.912, 5.627], [6.328, 5.657, 4.63]]}}, "structure_relaxed_by_dft": {"cubic_cell_side_angstrom": 11.284, "positions_angstrom": {"Ga": [[1.72, 8.16, 0.169], [6.555, 8.099, 2.83], [4.363, 9.877, 8.004]], "Ge": [[5.467, 0.758, 9.35], [9.442, 7.051, 9.967], [3.908, 3.89, 6.105], [9.988, 3.165, 8.525], [8.044, 1.683, 3.373], [10.905, 7.186, 3.511]], "Nb": [[6.596, 9.311, 5.635], [5.652, 1.235, 5.896], [0.388, 5.01, 10.608], [4.209, 6.806, 0.519], [8.466, 0.954, 10.362]], "O": [[7.34, 4.852, 0.566], [9.529, 9.659, 2.118], [4.41, 2.095, 9.81], [8.547, 3.535, 7.617], [0.972, 4.151, 0.9], [5.111, 5.041, 5.564], [0.707, 10.921, 7.777], [0.665, 9.528, 11.112], [2.601, 0.48, 3.267], [9.923, 6.463, 6.572], [5.478, 6.152, 10.574], [7.933, 8.126, 6.284], [2.887, 2.493, 1.54], [3.339, 9.289, 3.595], [9.535, 0.763, 3.407], [6.621, 4.14, 9.347], [9.345, 2.656, 10.082], [10.54, 7.243, 1.797], [5.147, 7.685, 1.753], [2.399, 0.116, 0.536], [1.193, 6.274, 6.761], [6.014, 2.888, 7.0], [10.734, 7.291, 8.807], [5.901, 2.875, 1.443], [2.671, 9.265, 7.912], [2.098, 1.777, 8.533], [4.143, 2.333, 5.361], [4.622, 11.164, 4.926], [9.063, 0.607, 0.808], [11.24, 4.345, 8.851], [6.492, 0.836, 11.061], [6.723, 9.621, 3.798], [6.05, 7.219, 4.388], [5.115, 8.895, 6.658], [3.588, 3.86, 7.855], [9.338, 7.423, 4.227], [5.174, 10.336, 9.596], [7.885, 6.394, 9.571], [3.528, 5.051, 1.07], [6.339, 4.935, 3.117], [2.387, 7.52, 1.828], [9.379, 8.411, 11.024], [2.504, 3.709, 10.315], [0.79, 8.491, 3.678], [8.991, 10.941, 9.387], [8.265, 3.228, 2.533], [4.616, 0.534, 1.593], [0.343, 8.658, 6.688], [10.819, 1.822, 7.852], [2.685, 6.896, 4.499], [0.376, 0.726, 10.204], [2.093, 10.465, 5.587], [7.091, 1.927, 4.795], [2.397, 4.421, 5.386], [6.964, 11.001, 6.264], [1.348, 6.521, 10.619], [9.998, 5.662, 10.962], [0.123, 0.176, 1.575], [0.363, 5.765, 4.235], [7.737, 5.568, 5.358], [7.073, 1.593, 8.848], [4.812, 0.528, 7.596], [7.879, 7.604, 1.727], [7.024, 0.678, 2.374], [3.439, 8.105, 10.77]], "Si": [[6.877, 5.369, 10.369], [2.345, 8.04, 3.387], [3.151, 10.705, 4.382], [11.21, 7.189, 7.235], [1.496, 9.793, 6.958], [5.997, 1.253, 1.294], [9.88, 11.227, 2.038], [3.072, 0.903, 1.778], [0.86, 11.082, 0.175], [1.672, 5.842, 5.246], [2.578, 3.81, 0.71], [7.064, 3.124, 8.176], [9.291, 8.24, 1.367], [0.694, 0.975, 8.611], [6.968, 4.024, 1.924], [3.18, 2.851, 9.054], [8.696, 6.855, 5.617], [6.267, 5.629, 4.611]]}}, "run_times": ["melt and quench on the learned potential PET-MAD-S 1.6 (with VASP's single points, to correct its pressure), 6 runs (96 to 103 atoms): 5,568 to 6,860 s each on 4 vCPUs (AMD EPYC).", "r²SCAN+rVV10 relaxation in VASP, 6 runs (96 to 103 atoms): 470 to 1,512 s each on 16 vCPUs (AMD EPYC, Intel Xeon).", "r²SCAN response to a field in VASP, 4 runs (97 to 103 atoms): 1,507 to 3,662 s each on 16 vCPUs (AMD EPYC, Intel Xeon).", "r²SCAN response to a field in VASP (again, by damped steps, as the Born charges had missed their sum rule), 3 runs (97 to 99 atoms): 2,637 to 4,235 s each on 16 vCPUs (AMD EPYC).", "r²SCAN+rVV10 force constants in VASP, 4 runs (97 to 103 atoms): 986 to 1,638 s each on 16 vCPUs (AMD EPYC).", "r²SCAN+rVV10 elastic constants in VASP, 6 runs (96 to 103 atoms): 1,641 to 2,510 s each on 16 vCPUs (AMD EPYC, Intel Xeon).", "HSE06 levels in VASP, 4 runs (97 to 103 atoms): 176 to 375 s each on 16 vCPUs (AMD EPYC, Intel Xeon).", "r²SCAN optical spectrum in VASP, 4 runs (97 to 103 atoms): 704 to 1,586 s each on 16 vCPUs (AMD EPYC, Intel Xeon)."]}